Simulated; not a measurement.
{"layers_of": "CH3", "formula": "CH3", "series": "Only the coverage changes.", "face": "hexagonal MoSi₂(10-11)", "about": "Part of a network of reactions for the thermal atomic layer deposition of MoSi2 on itself. The slab was cut from the crystal at rev-vdW-DF2's lattice (a = 4.612, c = 6.600 Å), and is 6.8 Å thick, with its lowest 45% of atoms held and Si outermost. In rev-vdW-DF2 it had the lowest surface energy, by only 0.7%, of 24 endings of 6 low-index faces that aren't polar, each in its smallest cell, at chemical potentials midway between those of the film's equilibria with its two neighbouring solids. In rev-vdW-DF2's tests of this slab with Cl, CO and an adatom, a finer k-mesh than the energies' moved an energy of adsorption by up to 0.02 eV (1.5%), a wider cell (where the site was the same) by 0.02 eV (1.3%), and more held layers by 0.03 eV (2.0%), where the percentages are of those energies' mean size. The solid MoSi2 of a cycle's reactions is the usual form, against which this one's static energy is +0.028 eV an atom in rev-vdW-DF2. The film is taken to be this form of the crystal, though it may grow in another, or be amorphous.", "method": "Plane-wave PAW DFT in our DFT code. rev-vdW-DF2 made the structures and vibrations, from starts that learned potentials proposed, and r²SCAN+rVV10, optB88-vdW and RPBE are single points on those structures. optB88-vdW is close kin to rev-vdW-DF2, so their agreement shows little. RPBE has no dispersion, so it binds large fragments too weakly, to the slab and to each other. A star marks what is adsorbed. Energies are electronic, with no zero-point energy unless they say so. PET-MAD ran with D3 dispersion. The slab is Mo18Si42, with its lowest 27 atoms held, in a cell of 1.07 nm² by 22.5 Å, with a dipole correction. Its k-mesh is 2×2 shifted for structures and 3×3 for energies, which are extrapolated from a Gaussian smearing of 0.2 eV. Each energy had a search for lower electronic states. rev-vdW-DF2's also tested for a magnet, and the other methods have spin only where it found one. Each layer is the lowest that was found with every copy whole and touching the slab, and with no atom of the slab over about 1.8 Å from its site. It has to repeat with the cell, so an order that doesn't fit is missed. Copies may not come within bonding distance, of about 1.25 single bonds, except by metal, Si or B atoms, or as bare P. Nothing here tests a layer against breaking up, or against a compound of the film.", "known_errors": ["Against 9 binding energies of H, O and small molecules on Ru, Rh and Ir, derived from measurements, the mean absolute error was 0.33 eV (29% of the mean size) in rev-vdW-DF2, 0.49 (43%) in r²SCAN+rVV10, 0.33 (29%) in optB88-vdW and 0.29 (25%) in RPBE. In rev-vdW-DF2, all of them were too strong. RPBE's error is mostly that of NH₃ and two alkanes, which it binds too weakly or not at all. In rev-vdW-DF2, 7 differences between them of over 0.2 eV (0.61 on average) were 25% off, and 100% had the right sign. So rev-vdW-DF2 missed our pass mark (0.2 eV and 25%, with differences under 50% off and 85% right in sign). Trends between faces are barely tested. No measured case had a halogen, a precursor or a large ligand, or was on Mo or a compound.", "Against the 7 densest layers seen in vacuum on Ru and Rh, the mean absolute error was 0.10 of a layer (17% of the mean size) in rev-vdW-DF2, 0.14 (23%) in r²SCAN+rVV10, 0.10 (17%) in optB88-vdW and 0.08 (14%) in RPBE. Ours end where one more molecule binds by under 30 kT, partly at assumed temperatures, and Cl's and Br's were 56% and 31% too dense in rev-vdW-DF2, though slow sticking may limit the measured ones. Against 2 measured falls of binding with coverage on Ru, the mean absolute error was 0.18 eV (41% of the mean size) in rev-vdW-DF2, 0.15 (34%) in r²SCAN+rVV10, 0.18 (40%) in optB88-vdW and 0.07 (16%) in RPBE. So rev-vdW-DF2 met our pass mark (20% in the layers, and 0.2 eV and 50% in the falls). No measured case was of a large ligand, or on Mo or a compound.", "For 42 random fragments and faces, a search twice as long from another seed differed by 0.010 eV a copy on average over 216 counts (4% of their mean change with coverage), and 0.24 at worst, where no atom of the slab had moved by over 0.8 Å. Where one had, it was 0.037 eV a copy on average over 69 counts (11% of their mean change with coverage), and 0.23 at worst.", "In 54 random cases with no spin in the narrower cells, VASP's r²SCAN+rVV10 gave the changes in a copy's mean energy with coverage within 0.011 eV of this program's on average (2.4% of their mean size), and 0.05 eV at worst."], "search": "At each count the learned potential PET-MAD began 64 to 96 relaxations, of ordered and random arrangements and of changes to the lowest. Another learned potential also ranked the lowest, with short anneals. DFT relaxed up to 5 of each count, and a lower one may exist.", "reaction": "CH3(g) → CH3*", "how_to_read": "A further copy's energy is the mean for those added since the row before. Structures have z from the clean slab's highest atom, and leave out H. Distances between copies leave out H. Only the last listed copy vibrates, with everything else still, and it needn't be a typical one.", "clean_face_in_rev-vdW-DF2": {"sides_Å": [[10.36, 0.0], [-1.12, 10.3]], "repeats_of_its_smallest_cell": 3, "work_function_eV": 5.07, "highest_atoms_Å": "Si 7.35 4.27 -2.24; Si 4.27 0.84 -2.24; Si 0.07 7.71 -2.24; Mo 5.42 5.99 -2.35; Mo 2.34 2.56 -2.35; Mo 8.50 9.43 -2.35; Mo 9.78 3.63 -1.65; Mo 6.70 0.19 -1.65; Mo 2.50 7.06 -1.65; Mo 5.26 3.06 -1.21; Mo 1.06 9.92 -1.21; Mo 8.34 6.49 -1.21; Si 0.32 1.28 -1.00; Si 6.47 8.15 -1.00; Si 3.40 4.71 -1.00; Si 7.66 2.41 -0.60; Si 3.46 9.27 -0.60; Si 0.38 5.84 -0.60; Si 1.50 3.45 0.00; Si 8.78 0.02 0.00; Si 4.57 6.89 0.00; Si 6.31 5.17 0.00; Si 3.23 1.74 0.00; Si 9.38 8.61 0.00"}, "layers": [{"copies": 1, "per_nm²": 0.9, "each_further_copy_eV": {"rev-vdW-DF2": -2.48, "r²SCAN+rVV10": -2.46, "optB88-vdW": -2.43, "RPBE": -2.06, "range": "0.42 eV, 18% of their mean size (0.05 eV without RPBE)", "signs": "agree"}, "in_rev-vdW-DF2": {"copies_by_their_bonds": {"C to 1 Si": 1}, "bonds_to_the_slab_Å": {"C–Si": "1.90"}, "mean_bader_charge_e": -0.61, "work_function_eV": 4.71, "largest_move_of_a_slab_atom_Å": 0.4, "the_last_copy's_wavenumbers_cm-1": "106 126 142 524 733 735 1214 1390 1391 2936 3013 3024", "structure_Å": "C 8.68 -0.32 1.80"}}, {"copies": 3, "per_nm²": 2.8, "each_further_copy_eV": {"rev-vdW-DF2": -2.39, "r²SCAN+rVV10": -2.32, "optB88-vdW": -2.36, "RPBE": -1.89, "range": "0.50 eV, 22% of their mean size (0.07 eV without RPBE)", "signs": "agree"}, "mean_of_all_copies_eV": {"rev-vdW-DF2": -2.42, "r²SCAN+rVV10": -2.37, "optB88-vdW": -2.38, "RPBE": -1.95}, "in_rev-vdW-DF2": {"copies_by_their_bonds": {"C to 1 Si": 3}, "bonds_to_the_slab_Å": {"C–Si": "1.90 to 1.92"}, "to_the_nearest_other_copy_Å": "3.36 to 3.85", "mean_bader_charge_e": -0.63, "work_function_eV": 4.36, "largest_move_of_a_slab_atom_Å": 0.43, "the_last_copy's_wavenumbers_cm-1": "125 144 191 513 734 739 1212 1390 1396 2936 3017 3023", "structure_Å": "C 3.80 9.65 1.48; C 7.62 9.97 1.80; C 4.50 6.37 1.77"}}, {"copies": 4, "per_nm²": 3.7, "each_further_copy_eV": {"rev-vdW-DF2": -2.3, "r²SCAN+rVV10": -2.19, "optB88-vdW": -2.29, "RPBE": -1.8, "range": "0.50 eV, 23% of their mean size (0.11 eV without RPBE)", "signs": "agree"}, "mean_of_all_copies_eV": {"rev-vdW-DF2": -2.39, "r²SCAN+rVV10": -2.32, "optB88-vdW": -2.36, "RPBE": -1.91}, "in_rev-vdW-DF2": {"copies_by_their_bonds": {"C to 1 Si": 4}, "bonds_to_the_slab_Å": {"C–Si": "1.91 to 1.93"}, "to_the_nearest_other_copy_Å": "3.36 to 3.87", "mean_bader_charge_e": -0.63, "work_function_eV": 4.3, "largest_move_of_a_slab_atom_Å": 0.43, "the_last_copy's_wavenumbers_cm-1": "125 163 223 502 738 753 1201 1386 1393 2919 3000 3023", "structure_Å": "C 3.79 9.64 1.48; C 7.61 9.99 1.80; C 4.53 6.37 1.77; C 0.68 6.03 1.54"}}, {"copies": 6, "per_nm²": 5.6, "each_further_copy_eV": {"rev-vdW-DF2": -2.23, "r²SCAN+rVV10": -2.13, "optB88-vdW": -2.21, "RPBE": -1.68, "range": "0.55 eV, 27% of their mean size (0.10 eV without RPBE)", "signs": "agree"}, "mean_of_all_copies_eV": {"rev-vdW-DF2": -2.34, "r²SCAN+rVV10": -2.26, "optB88-vdW": -2.31, "RPBE": -1.83}, "in_rev-vdW-DF2": {"copies_by_their_bonds": {"C to 1 Si": 6}, "bonds_to_the_slab_Å": {"C–Si": "1.92 to 1.93"}, "to_the_nearest_other_copy_Å": "3.31", "mean_bader_charge_e": -0.63, "work_function_eV": 4.08, "largest_move_of_a_slab_atom_Å": 0.33, "the_last_copy's_wavenumbers_cm-1": "132 192 266 493 730 751 1198 1386 1402 2918 2993 3029", "structure_Å": "C 7.98 2.68 1.53; C 0.69 6.12 1.53; C 7.61 9.77 1.77; C 4.53 6.33 1.77; C 1.46 2.91 1.77; C 3.77 9.54 1.53"}}, {"copies": 8, "per_nm²": 7.5, "each_further_copy_eV": {"rev-vdW-DF2": -1.88, "r²SCAN+rVV10": -1.87, "optB88-vdW": -1.8, "RPBE": -1.15, "range": "0.73 eV, 44% of their mean size (0.08 eV without RPBE)", "signs": "agree"}, "mean_of_all_copies_eV": {"rev-vdW-DF2": -2.22, "r²SCAN+rVV10": -2.16, "optB88-vdW": -2.18, "RPBE": -1.66}, "in_rev-vdW-DF2": {"copies_by_their_bonds": {"C to 1 Si": 6, "C to 1 Mo and 1 Si; H to 1 Mo": 2}, "bonds_to_the_slab_Å": {"C–Mo": "2.58 to 2.60", "C–Si": "1.90 to 1.95", "H–Mo": "2.00 to 2.02"}, "to_the_nearest_other_copy_Å": "3.18 to 3.29", "mean_bader_charge_e": -0.65, "work_function_eV": 3.64, "largest_move_of_a_slab_atom_Å": 0.35, "the_last_copy_is_bonded": "C to 1 Si", "the_last_copy's_wavenumbers_cm-1": "185 236 282 489 723 737 1207 1396 1413 2942 3015 3036", "structure_Å": "C 0.17 9.17 1.12; C 7.38 9.80 1.80; C 4.45 2.32 1.11; C 7.94 2.70 1.50; C 3.54 9.27 1.60; C 10.77 5.87 1.61; C 4.58 6.22 1.76; C 1.32 2.82 1.76"}}, {"copies": 9, "per_nm²": 8.4, "mean_of_all_copies_eV": {"rev-vdW-DF2": -2.22, "r²SCAN+rVV10": -2.14, "optB88-vdW": -2.21, "RPBE": -1.68}, "in_rev-vdW-DF2": {"copies_by_their_bonds": {"C to 1 Si": 8, "C to 1 Mo and 1 Si; H to 1 Mo": 1}, "bonds_to_the_slab_Å": {"C–Mo": "2.65", "C–Si": "1.91 to 1.94", "H–Mo": "2.16"}, "to_the_nearest_other_copy_Å": "2.95 to 3.54", "mean_bader_charge_e": -0.65, "work_function_eV": 3.87, "largest_move_of_a_slab_atom_Å": 1.62, "the_last_copy_is_bonded": "C to 1 Si", "the_last_copy's_wavenumbers_cm-1": "142 167 308 497 715 741 1201 1383 1412 2933 3026 3052", "structure_Å": "C 4.52 6.19 1.74; C 3.72 2.10 1.83; C 7.42 10.87 1.91; C 0.01 9.06 0.98; C 8.09 7.81 2.38; C 0.78 5.98 1.54; C 0.83 2.84 1.77; C 7.66 4.30 2.20; C 5.00 -0.88 1.48"}}, {"copies": 10, "per_nm²": 9.4, "mean_of_all_copies_eV": {"rev-vdW-DF2": -2.13, "r²SCAN+rVV10": -2.06, "optB88-vdW": -2.11, "RPBE": -1.54}, "in_rev-vdW-DF2": {"copies_by_their_bonds": {"C to 1 Si": 8, "C to 1 Mo and 1 Si; H to 1 Mo": 1, "C to 1 Si; H to 1 Mo": 1}, "bonds_to_the_slab_Å": {"C–Mo": "2.54", "C–Si": "1.90 to 1.95", "H–Mo": "1.96 to 2.11"}, "to_the_nearest_other_copy_Å": "2.88 to 3.24", "mean_bader_charge_e": -0.65, "work_function_eV": 3.79, "largest_move_of_a_slab_atom_Å": 1.2, "the_last_copy_is_bonded": "C to 1 Si", "the_last_copy's_wavenumbers_cm-1": "196 295 340 474 722 731 1205 1408 1413 2986 3053 3091", "structure_Å": "C 3.95 6.34 1.79; C 4.46 2.35 1.06; C 6.27 10.20 2.29; C -0.17 9.08 0.99; C 8.17 7.74 2.55; C 0.52 5.90 1.54; C 8.36 2.56 1.24; C 1.33 2.86 1.75; C 6.60 5.00 1.90; C 4.35 -1.00 1.58"}}, {"copies": 12, "per_nm²": 11.2, "mean_of_all_copies_eV": {"rev-vdW-DF2": -1.92, "r²SCAN+rVV10": -1.84, "optB88-vdW": -1.91, "RPBE": -1.29}, "in_rev-vdW-DF2": {"copies_by_their_bonds": {"C to 1 Si": 9, "C to 1 Mo and 1 Si; H to 1 Mo": 2, "C to 1 Si; H to 1 Mo": 1}, "bonds_to_the_slab_Å": {"C–Mo": "2.56 to 2.57", "C–Si": "1.85 to 1.95", "H–Mo": "1.98 to 2.12"}, "to_the_nearest_other_copy_Å": "2.83 to 3.12", "mean_bader_charge_e": -0.67, "work_function_eV": 3.68, "largest_move_of_a_slab_atom_Å": 1.44, "the_last_copy_is_bonded": "C to 1 Si", "the_last_copy's_wavenumbers_cm-1": "237 274 369 483 721 750 1208 1413 1419 2935 2999 3026", "structure_Å": "C 6.25 10.14 2.32; C 11.26 3.64 2.07; C 4.35 6.26 1.71; C 4.15 2.03 0.88; C 7.57 5.31 0.89; C -0.24 9.07 0.93; C 3.45 9.24 1.50; C 8.51 2.38 1.28; C 1.02 6.37 1.22; C 2.09 0.91 2.50; C 5.95 3.68 2.73; C 8.18 7.74 2.50"}}, {"copies": 13, "per_nm²": 12.2, "mean_of_all_copies_eV": {"rev-vdW-DF2": -1.79, "r²SCAN+rVV10": -1.7, "optB88-vdW": -1.78, "RPBE": -1.13}, "in_rev-vdW-DF2": {"copies_by_their_bonds": {"C to 1 Si": 10, "C to 1 Mo and 1 Si; H to 1 Mo": 2, "C to 1 Si; H to 1 Mo": 1}, "bonds_to_the_slab_Å": {"C–Mo": "2.56", "C–Si": "1.89 to 1.96", "H–Mo": "1.87 to 2.08"}, "to_the_nearest_other_copy_Å": "2.72 to 2.91", "mean_bader_charge_e": -0.66, "work_function_eV": 3.69, "largest_move_of_a_slab_atom_Å": 1.61, "the_last_copy_is_bonded": "C to 1 Mo and 1 Si; H to 1 Mo", "the_last_copy's_wavenumbers_cm-1": "260 351 375 573 820 951 1108 1314 1457 2383 3082 3203", "structure_Å": "C 9.17 0.12 1.66; C 6.62 2.08 2.34; C 1.02 6.23 1.24; C 0.73 3.57 2.04; C 6.66 5.16 1.84; C 1.95 0.85 2.50; C 8.77 7.21 2.69; C -0.17 8.77 0.69; C 4.00 6.17 1.81; C 4.00 2.14 1.01; C 5.85 9.15 2.64; C 3.17 9.18 1.50; C 8.63 2.87 0.41"}}, {"copies": 14, "per_nm²": 13.1, "mean_of_all_copies_eV": {"rev-vdW-DF2": -1.6, "r²SCAN+rVV10": -1.51, "optB88-vdW": -1.59, "RPBE": -0.93}, "in_rev-vdW-DF2": {"copies_by_their_bonds": {"C to 1 Si": 10, "C to 1 Mo and 1 Si; H to 1 Mo": 2, "C to 1 Mo and 1 Si": 1, "C to 2 Si": 1}, "bonds_to_the_slab_Å": {"C–Mo": "2.53 to 2.60", "C–Si": "1.86 to 2.28", "H–Mo": "1.99 to 2.02"}, "to_the_nearest_other_copy_Å": "2.80 to 2.98", "mean_bader_charge_e": -0.68, "work_function_eV": 3.65, "largest_move_of_a_slab_atom_Å": 1.48, "the_last_copy_is_bonded": "C to 1 Si", "the_last_copy's_wavenumbers_cm-1": "243 272 373 479 733 750 1213 1415 1430 2938 3012 3043", "structure_Å": "C 5.78 8.18 0.55; C 0.02 8.82 0.87; C 1.64 3.23 1.69; C 7.11 5.59 0.70; C 4.46 1.88 0.90; C 6.24 10.33 2.57; C 2.70 0.54 2.89; C 8.29 7.74 2.64; C 8.08 2.93 1.43; C -0.37 0.82 2.04; C 3.01 6.41 2.43; C 3.34 9.19 1.49; C 0.17 5.80 1.53; C 5.26 4.31 2.53"}}], "denser_layers": "The search stopped once further copies bound over 3.5 eV more weakly than a lone one on PET-MAD. ", "unevenness": "In rev-vdW-DF2 these counts lie above patches of a thinner and a denser layer: 8 (0.20 eV a cell). Either the copies gather into islands, or the denser layer rebuilds the face, or the cell or the search missed a lower arrangement.", "lower_structures": ["In rev-vdW-DF2, with 13 in the cell, a start in which one of the slab's atoms left its site ended 1.52 eV a cell lower, so that layer is at best metastable.", "In rev-vdW-DF2, with 14 in the cell, a start in which one of the slab's atoms left its site ended 2.19 eV a cell lower, so that layer is at best metastable."], "whether_the_methods_agree_on_further_copies": {"margin_eV": 0.05, "on_each_member's_sign": {"agree": 5, "disagree": 0}, "on_each_pair's_order": {"agree": 10, "disagree": 0}}, "doubts": ["Some of these results are doubtful; see the notes after them."], "notes_on_the_results": {"doubts": ["With 9, 10, 12, 13, 14 in the cell, atoms of the slab move by up to 1.6 Å, which the listed structures don't show. So those energies include a lifting of atoms or a rebuilding of the face, which wasn't searched for itself. They can lie several eV a cell above the lowest, so no further copy's energy is listed between such a row and the next."]}, "run_times": ["a search for a fragment's layers with the learned potential PET-MAD (116 atoms): 3,638 s on 16 vCPUs (AMD EPYC).", "anneals by molecular dynamics, and relaxations with a learned potential, and not DFT, 10 runs (64 to 116 atoms): 80 to 163 s each on one shared H100.", "relaxations with a learned potential, and not DFT, 10 runs (64 to 116 atoms): 1 to 4 s each on one shared H100.", "rev-vdW-DF2 relaxation of a slab in our DFT code, 42 runs (60 to 116 atoms): 35 to 492 s each on 16 vCPUs (AMD EPYC, Intel Xeon).", "rev-vdW-DF2 single point on a slab in our DFT code, with a search for lower electronic states, 12 runs (60 to 116 atoms): 17 to 592 s each on 16 vCPUs (AMD EPYC, Intel Xeon).", "r²SCAN+rVV10 single point on a slab in our DFT code, with a search for lower electronic states, 11 runs (60 to 116 atoms): 57 to 280 s each on 16 vCPUs (AMD EPYC, Intel Xeon).", "optB88-vdW single point on a slab in our DFT code, with a search for lower electronic states, 11 runs (60 to 116 atoms): 23 to 101 s each on 16 vCPUs (AMD EPYC, Intel Xeon).", "RPBE single point on a slab in our DFT code, with a search for lower electronic states, 11 runs (60 to 116 atoms): 18 to 52 s each on 16 vCPUs (AMD EPYC, Intel Xeon).", "rev-vdW-DF2 force constants of an adsorbate by finite differences in our DFT code, 10 runs (64 to 116 atoms): 200 to 757 s each on 16 vCPUs (AMD EPYC, Intel Xeon)."]}